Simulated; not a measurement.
{"formula": "NiSbO2I", "space_group": "P2_1/m", "property": "effective masses", "method": {"name": "r²SCAN+U+rVV10 without spin–orbit coupling or phonons, as the bare bands' conductivity masses, averaged over each edge's carriers at 300 K", "program": "The DFT code and BoltzTraP2 26.3.1"}, "notes": ["The layers lie in the bc plane.", "A carrier's mass is the harmonic mean over directions.", "The distance to the next band is the least at one k-point, among the states within 0.1 eV of the edge.", "The masses are averaged over magnetic domains.", "Spin–orbit coupling on its heavy atoms can change the masses markedly.", "The moments are held in their order, which a real crystal may have lost at 300 K. Another order, even of nearly the same energy, can halve or double a heavy mass.", "Values are capped at 50 mₑ. A heavier mass is only rough, and the interpolation's noise can make it far too light.", "These masses can depend strongly on the U, and with the same U two codes differed by a quarter in one of our tests. Real carriers in such a crystal may hop as small polarons, which are left out.", "The remaining notes are on the crystal's structure and ground state.", "In our tests on oxides of divalent Mn or Ni, the gap in r²SCAN with a U was mostly too narrow, by up to 1.8 eV.", "With spin–orbit coupling a gap in r²SCAN+U+rVV10 is usually too narrow, so it needn't be nearer the real one than the gap without.", "r²SCAN+U+rVV10 can choose the wrong magnetic order, or give one to a crystal that really has none."], "caution": "Some of these results are doubtful; see the notes after them.", "values": {"electron_mass_mₑ": 8.6, "electron_masses_by_direction_mₑ": {"at 17° from the normal to the bc plane": 4.6, "at 17° from c": 13, "along b": 18}, "electron_mass_within_layers_mₑ": 14, "electron_density_of_states_mass_mₑ": 8.1, "effective_density_of_conduction_states_at_300_K_per_cm3": 5.8e+20, "distance_to_the_next_conduction_band_of_its_spin_eV": 0.02, "hole_mass_mₑ": 1.1, "hole_masses_by_direction_mₑ": {"along b": 0.44, "along c": 2.0, "normal to the bc plane": "over 50"}, "hole_mass_within_layers_mₑ": 0.72, "hole_density_of_states_mass_mₑ": 2.8, "effective_density_of_valence_states_at_300_K_per_cm3": 1.2e+20, "distance_to_the_next_valence_band_of_its_spin_eV": 0.24}, "structure": {"cell": {"a": 7.051, "b": 4.082, "c": 6.983, "beta": 95.99}, "sites": [["Ni", "2e", 0.0562, 0.25, 0.1386], ["Sb", "2e", 0.1739, 0.25, 0.626], ["O", "2e", 0.0128, 0.25, 0.8513], ["O", "2e", 0.9489, 0.25, 0.3998], ["I", "2e", 0.4202, 0.25, 0.2295]], "relaxed_in": "r²SCAN+U+rVV10 (U = 2.4 eV on Ni)", "starting_structure": "a guess, made by putting other elements into a known structure and scaling its cell"}, "ground_state": {"method": "r²SCAN+U+rVV10", "program": "dft", "energy_above_hull_meV_per_atom": 98, "magnetic_order": "antiferromagnetic"}, "notes_on_the_results": {"notes": ["Holes: 0.44 mₑ along b, 1.96 along c and 280 normal to the bc plane, with a harmonic mean of 1.08. Within the layers the mass runs from 0.44 mₑ along b to 1.96 along c, with a harmonic mean of 0.72. Their density-of-states mass, with all bands and valleys, is 2.77 mₑ. At the edge's own wavevector, the next band of its spin lies 0.40 eV lower. Among the states within 0.1 eV of the edge, that vertical distance falls to about 0.24 eV.", "The magnetic cell is twice as large as the crystal's primitive cell. That folds the bands, so the next band can be the same one, brought from another wavevector."], "on_the_method": {"known_error": "We have no test on magnets or on bands as narrow as its electrons', whose masses depend strongly on the functional and the U, and whose real carriers often hop as small polarons."}}, "run_times": {"this_property": ["r²SCAN+U+rVV10 single point with band energies, 5 runs (20 atoms, 96 k-points, spin-polarised): from 58 s (bands at 63 k-points) to 4.3 min (bands at 320 k-points) on 16 vCPUs (Intel Xeon), summing to 14 min.", "BoltzTraP2, band interpolation and Boltzmann transport (20 atoms, 10 bands, 583 irreducible k-points): 7 s on 4 vCPUs (Intel Xeon).", "Together these used 3.7 vCPU-hours."]}}